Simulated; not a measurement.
{"material": "rutile TiO₂ with 1 Si for Ti in 8 formula units, as a (001) film at −2% biaxial strain", "wanted": "its permittivity, soft modes and gap, as a capacitor's dielectric", "series": ["rutile TiO₂ with 1 M for Ti in 8 formula units, as a (001) film at −2% biaxial strain: M changes", "rutile TiO₂ with 1 Si for Ti in 8 formula units, as a (hkl) film at −2% biaxial strain: the film's plane changes", "rutile TiO₂ with 1 Si for Ti in 8 formula units, as a (001) film under biaxial strain: the strain changes"], "method": "Plane-wave PAW DFT in VASP 6.6.1 (a patched build, r10), at 0 K and without spin, in a neutral periodic cell, Ti₇SiO₁₆. It has a cutoff of 600 eV, mostly the GW potentials, a correction for Pulay stress, and 16 k-points, moved a quarter of a step off Γ. The learned potential PET-MAD searched for distortions from 33 shaken starts, and PBEsol relaxed its lowest 2 minima and went on from the lowest. Each functional relaxed the atoms and the lattice itself, and went on downhill wherever a vibration at Γ was unstable, alone or with a strain, whose stiffness was taken from the learned potential. So only distortions with this cell's period were tried. The film is a bulk cell with no surfaces, which can stretch and shear out of its plane. Its strain is counted from the stress-free cell's lattice in the same functional, with the shear that its dopants' order gives it, and is positive in tension. Force constants are by central differences: along all 69 directions in PBEsol, and along the soft and polar ones (12 in r²SCAN+rVV10 and 11 in the LDA) in the others, with PBEsol's between the rest. Optical permittivities and Born charges are by perturbation theory, which VASP doesn't have for meta-GGAs. So each permittivity that is labelled r²SCAN+rVV10 has that functional's structure and forces, but PBEsol's optical part and Born charges on that structure. For fields of 1 MV/cm, the atoms are relaxed at fixed strain under the field's forces on their zero-field Born charges, with the symmetry that the field leaves. Gaps are on a finer mesh through Γ. A hybrid's is for the r²SCAN+rVV10 structure, as PBEsol's gap there plus the hybrid's change from it on a coarse mesh. The dielectric-dependent hybrid is PBE0 with its share of exact exchange set to 1 over PBEsol's mean optical permittivity there.", "definitions": "Permittivities are relative and at fixed strain, for one domain with classical ions at 0 K, and have no part from moving walls, hopping defects or carriers. a, b and c are the conventional axes of the ideal rutile structure, as this cell deforms them. Where it shears them, values along a, b and c are along the three perpendicular directions that lie nearest to them. A mean is a third of the trace. A numerical range is for every force constant being 0.1 eV/Å² stiffer or softer, and a permittivity is given as over a value where a direction that carries a dipole is too flat to resolve. The permittivity between two fields is the change in electric displacement over the change in field, each applied to the relaxed cell. An axis's soft mode is the lowest transverse vibration that gives at least a tenth of the ions' permittivity along it, or else the one that gives most. Where several give about a tenth, a slight change in the forces can change which that is. Even with no strain, a film's plane can split equal vibrations, and so their share. A negative frequency is an imaginary one. A polar distortion is one that allows a polarisation which the ions on their ideal sites wouldn't, and may be only a dopant's off-centring. Shifts are from the nearest ideal sites, less the anions' mean shift. Their polarisation has no part from the electrons, and includes that of the atoms that move around a dopant or vacancy, which isn't ferroelectricity. Space groups hold within 0.012 Å, and coordinations are Hoppe's effective ones. A cell's framework is the bonds of the cations on Ti's sites, up to 1.3 times each one's mean length. The cell counts as its phase while it keeps most of the ideal framework's bonds, gains few others, and keeps roughly its shape, so it may be tilted, distorted, or rebuilt around a dopant.", "known_errors": ["Against measurements, where the first method is judged by marks that were set beforehand. In these checks alone, a cell with any polar distortion counts as having a 1/ε of 0, since none of the measured crystals is ferroelectric.", "1/ε of rutile, anatase, SnO₂ and GeO₂ at room temperature, in r²SCAN+rVV10, PBEsol and the LDA: 7 values are off by a mean 27%, 31% and 21%, or with signs −23%, −31% and −19% (mark 20%). That misses.", "1/ε of rutile, titanates and BaZrO₃ under 50 K, in r²SCAN+rVV10, PBEsol and the LDA: 6 values are off by a mean 32%, 49% and 31%, or with signs −27%, −49% and −2.7% (mark 20%). That misses.", "1/ε between undoped oxides or their axes, in r²SCAN+rVV10, PBEsol and the LDA: 20 changes are off by 23%, 24% and 26% of their mean size (mark 50%); the sign is right in 20, 20 and 20 of 20 (mark 80%). That passes. Scored again afterwards, with each polar cell's own permittivity: 20 changes are off by 24%, 26% and 26% of their mean size; the sign is right in 20, 19 and 20 of 20.", "1/ε with doping or alloying, in rutile, perovskites and MgO, where Al in rutile has only a sign, in r²SCAN+rVV10, PBEsol and the LDA: 7 changes are off by 132%, 122% and 136% of their mean size (mark 50%); the sign is right in 8, 5 and 7 of 10 (mark 80%). That misses. Scored again afterwards, with each polar cell's own permittivity: 7 changes are off by 62%, 72% and 63% of their mean size; the sign is right in 8, 6 and 7 of 10.", "Anatase's soft mode under strain, with no measurement on strained rutile, in r²SCAN+rVV10, PBEsol and the LDA: 3 changes are off by 113%, 121% and 62% of their mean size (mark 50%); the sign is right in 3, 3 and 3 of 3 (mark 100%). That misses.", "SrTiO₃'s permittivity between ±1 MV/cm at room temperature, from a fit that is probably extrapolated, and which of two directions in rutile a field lowers more, in r²SCAN+rVV10, PBEsol and the LDA: 1 value is off by 39%, 54% and 17%, or with signs 39%, 54% and 17% (mark 30%); the sign is right in 1, 1 and 1 of 1 (mark 100%). That misses.", "Undoped oxides' soft modes at room temperature, in r²SCAN+rVV10, PBEsol and the LDA: 11 values are off by a mean 17%, 27% and 15%, or with signs −14%, −27% and −9% (mark 15%). That misses.", "Lattice constants from rutile to RuO₂, IrO₂ and SnO₂, in r²SCAN+rVV10, PBEsol and the LDA: 6 changes are off by 10%, 17% and 16% of their mean size (mark 20%); the sign is right in 6, 6 and 6 of 6 (mark 100%). That passes.", "Undoped oxides' lattice constants at room temperature, in r²SCAN+rVV10, PBEsol and the LDA: 12 values are off by a mean 0.2%, 0.3% and 1.2%, or with signs −0.2%, −0.3% and −1.2% (mark 0.5%). That passes.", "Undoped oxides' optical permittivity, which for the first method is PBEsol's on its structure, in r²SCAN+rVV10, PBEsol and the LDA: 7 values are off by a mean 15%, 16% and 15%, or with signs 15%, 16% and 15% (mark 10%). That misses.", "Undoped oxides' gaps, mostly optical ones, in HSE06, the dielectric-dependent hybrid, r²SCAN+rVV10, PBEsol and the LDA: 18 values are off by a mean 8%, 6%, 29%, 42% and 40%, or with signs −2.6%, 3.0%, −29%, −42% and −40% (mark 10%); 11 changes are off by 38%, 20%, 38%, 48% and 43% of their mean size (mark 50%); the sign is right in 10, 11, 10, 9 and 10 of 11 (mark 80%). That passes.", "Undoped rutile TiO₂ is much too soft here. Its permittivity in r²SCAN+rVV10 is about 270 along a and 440 along c, against a measured 90 and 167 at room temperature, and 115 and 251 at 4 K (Samara and Peercy). So it probably turns polar too readily with strain or dopants. In PBEsol even the stress-free crystal distorts, by its vibration at (½, ½, ¼), which the real one doesn't.", "A ferroelectric cell's permittivity is that of one frozen domain. So a dopant or strain that makes it more polar can lower it here, and yet raise it at room temperature, by bringing the Curie point nearer. No such permittivity has a check against measurements.", "A finer k-mesh moved a soft mode's force constant by up to 0.1 eV/Å² in rutile, anatase and SrTiO₃, which is about 3% of a permittivity of 100, and 30% of one of 1,000. Equivalent axes can differ by as much. Four cases were repeated whole on finer meshes, which moved their gaps by under 1%.", "In the first 63 repeats in Quantum ESPRESSO, with other potentials, PBEsol's 1/ε differed by a median 3%. Soft crystals differed more: KTaO₃'s permittivity was about 330 here and 2,500 there, and BaO's 109 and 75.", "A doped cell is one arrangement, and not an average over them. So the arrangement, and the cell's shape, can decide the sign of a change, and of a trend with the share.", "The learned potential slightly favours polar forms. Of the first 135 cells that were searched again from another seed, two ended lower, by 1 and 4 meV per formula unit. "], "static_permittivity_normal_to_the_film": {"r²SCAN+rVV10": 104, "PBEsol": 123, "LDA": 103}, "static_permittivity_along_a_b_c": {"r²SCAN+rVV10": [83.3, 83.3, 104], "PBEsol": [84.2, 84.2, 123], "LDA": [79.4, 79.4, 103]}, "mean_static_permittivity": {"r²SCAN+rVV10": 90.2, "PBEsol": 97.1, "LDA": 87.3}, "principal_static_permittivities": {"r²SCAN+rVV10": [71.5, 94.9, 104], "PBEsol": [78.0, 89.9, 123], "LDA": [70.8, 87.7, 103]}, "optical_permittivity_along_a_b_c": {"PBEsol on the r²SCAN+rVV10 structure": [6.97, 6.97, 8.01], "PBEsol": [6.85, 6.85, 7.96], "LDA": [6.99, 6.99, 8.02]}, "normal to the film": {"static_permittivity's_numerical_range": {"r²SCAN+rVV10": [102, 107], "PBEsol": [119, 127], "LDA": [101, 106]}, "permittivity_between_fields_of_±1_MV_per_cm": {"r²SCAN+rVV10": 102, "PBEsol": 119, "LDA": 101}, "polarisation_gained_in_each_field_uC_per_cm2": {"r²SCAN+rVV10": [8.95, 8.95], "PBEsol": [10.46, 10.46], "LDA": [8.85, 8.85]}, "energy_stored_in_each_field_J_per_cm3": {"r²SCAN+rVV10": [4.39, 4.39], "PBEsol": [5.14, 5.14], "LDA": [4.36, 4.36]}}, "soft_mode_along_a_b_c_per_cm": {"r²SCAN+rVV10": [150, 150, 127], "PBEsol": [68, 68, 119], "LDA": [125, 125, 125]}, "its_share_of_the_ions'_permittivity": {"r²SCAN+rVV10": [0.33, 0.33, 0.16], "PBEsol": [0.12, 0.12, 0.27], "LDA": [0.11, 0.11, 0.17]}, "the_cell's_lowest_and_highest_optical_vibration_per_cm": {"PBEsol": [68, 846]}, "gap_eV": {"r²SCAN+rVV10": 2.23, "PBEsol": 1.87, "LDA": 1.84, "HSE06": 3.44, "dielectric-dependent hybrid": 3.11}, "dielectric-dependent_hybrid's_share_of_exact_exchange": 0.137, "space_group": {"r²SCAN+rVV10": "C2/m", "PBEsol": "C2/m", "LDA": "C2/m"}, "a_b_c_A": {"r²SCAN+rVV10": [4.448, 4.448, 2.961], "PBEsol": [4.46, 4.46, 2.953], "LDA": [4.416, 4.416, 2.935]}, "angles_deg": {"r²SCAN+rVV10": [90.0, 90.0, 89.8], "PBEsol": [90.0, 90.0, 89.7], "LDA": [90.0, 90.0, 89.9]}, "volume_per_formula_unit_A3": {"r²SCAN+rVV10": 29.29, "PBEsol": 29.36, "LDA": 28.62}, "mean_polar_shift_of_Ti_along_a_b_c_A": {"r²SCAN+rVV10": [0.0, 0.0, 0.0], "PBEsol": [0.0, 0.0, 0.0], "LDA": [0.0, 0.0, 0.0]}, "as_a_film": {"normal_along_a_b_c": [0.0, 0.0, 1.0], "mean_stress_in_the_plane_GPa": {"r²SCAN+rVV10": -8.1, "PBEsol": -7.4, "LDA": -8.3}, "energy_over_the_stress-free_cell_meV_per_formula_unit": {"r²SCAN+rVV10": 29.0, "PBEsol": 26.7, "LDA": 29.2}}, "what_explains_them_in_r²SCAN+rVV10": {"by_element": {"Ti": {"mean_bond_A": 1.935, "shortest_bond_A": 1.869, "coordination": 5.9, "largest_shift_A": 0.15, "mean_PBEsol_born_charge_along_a_b_c_e": [6.15, 6.15, 7.17]}, "Si": {"mean_bond_A": 1.799, "shortest_bond_A": 1.781, "coordination": 6.0, "largest_shift_A": 0.0, "mean_PBEsol_born_charge_along_a_b_c_e": [4.75, 4.75, 5.25]}, "O": {"largest_shift_A": 0.16, "mean_PBEsol_born_charge_along_a_b_c_e": [-2.99, -2.99, -3.47]}}, "framework's_bonds": {"ideal": 48, "lost": 0, "new": 0}, "valence_edge": {"over_the_mean_potential_at_the_oxygen_cores_eV": 122.95, "elements'_shares": {"O": 0.99}}, "conduction_edge": {"over_the_mean_potential_at_the_oxygen_cores_eV": 125.19, "elements'_shares": {"Ti": 0.93, "O": 0.06}}}, "changes": {"from": "rutile TiO₂ with 1 Si for Ti in 8 formula units, as a (001) film at 0% biaxial strain", "1000 over the static permittivity normal to the film": {"r²SCAN+rVV10": 1.2, "PBEsol": 1.4, "LDA": 1.5, "methods_agree_on_the_sign": "yes"}, "1000 over the mean static permittivity": {"r²SCAN+rVV10": 0.7, "PBEsol": 1.1, "LDA": 0.9, "methods_agree_on_the_sign": "yes"}, "the permittivity between fields of ±1 MV/cm normal to the film": {"r²SCAN+rVV10": -13.0, "PBEsol": -18.0, "LDA": -17.0, "methods_agree_on_the_sign": "yes"}, "the gap, in eV": {"r²SCAN+rVV10": 0.01, "PBEsol": 0.01, "LDA": 0.03, "HSE06": 0.01, "dielectric-dependent hybrid": -0.03, "methods_agree_on_the_sign": "no"}}, "r²SCAN+rVV10_structure": {"cell_A": [[4.457, 4.457, 0.006], [4.44, -4.44, 0.0], [-4.447, -0.007, -5.925]], "fractional_positions": {"Ti": "0.3492 0.8711 0.7422; 0.9008 0.3789 0.7578; 0.2587 0.2481 0.4962; 0.6250 0.1250 0.2500; 0.9913 0.0019 0.0038; 0.7353 0.7488 0.4975; 0.5147 0.5012 0.0025", "Si": "0.1250 0.6250 0.2500", "O": "0.3746 0.1801 0.7516; 0.3746 0.5715 0.7516; 0.0480 0.7373 0.4745; 0.4247 0.7379 0.4757; 0.1250 0.3326 0.2500; 0.1250 0.9174 0.2500; 0.2020 0.5127 0.0255; 0.8754 0.0699 0.7484; 0.8754 0.6785 0.7484; 0.5604 0.2535 0.5069; 0.9496 0.2508 0.5017; 0.6250 0.4271 0.2500; 0.3004 0.9992 0.9983; 0.6896 0.9965 0.9931; 0.6250 0.8229 0.2500; 0.8253 0.5121 0.0243"}}, "run_times": ["a search with the learned potential PET-MAD, 2 runs (24 atoms): 70 to 73 s each on 16 vCPUs (AMD EPYC, Intel Xeon).", "PBEsol relaxation in VASP, 6 runs (24 atoms): 167 to 534 s each on 16 vCPUs (AMD EPYC, Intel Xeon).", "PBEsol forces on displaced atoms in VASP, 8 runs (24 atoms): 578 to 1,203 s each on 16 vCPUs (AMD EPYC, Intel Xeon).", "r²SCAN+rVV10 relaxation in VASP, 2 runs (24 atoms): 835 to 950 s each on 16 vCPUs (AMD EPYC).", "PBEsol permittivity and Born charges by perturbation theory in VASP, 3 runs (24 atoms): 971 to 1,327 s each on 16 vCPUs (AMD EPYC, Intel Xeon).", "r²SCAN+rVV10 forces on displaced atoms in VASP, 10 runs (24 atoms): 465 to 970 s each on 16 vCPUs (AMD EPYC).", "r²SCAN+rVV10 relaxation under constant forces in VASP (24 atoms): 1,109 s on 16 vCPUs (AMD EPYC).", "r²SCAN+rVV10 levels on a fine mesh in VASP (24 atoms): 576 s on 16 vCPUs (AMD EPYC).", "PBEsol relaxation under constant forces in VASP (24 atoms): 279 s on 16 vCPUs (AMD EPYC).", "PBEsol levels on a fine mesh in VASP, 3 runs (24 atoms): 146 to 291 s each on 16 vCPUs (AMD EPYC, Intel Xeon).", "LDA relaxation in VASP, 2 runs (24 atoms): 220 to 269 s each on 16 vCPUs (AMD EPYC, Intel Xeon).", "LDA forces on displaced atoms in VASP, 4 runs (24 atoms): 231 to 694 s each on 16 vCPUs (AMD EPYC, Intel Xeon).", "LDA permittivity and Born charges by perturbation theory in VASP (24 atoms): 937 s on 16 vCPUs (AMD EPYC).", "LDA relaxation under constant forces in VASP (24 atoms): 179 s on 16 vCPUs (AMD EPYC).", "LDA levels on a fine mesh in VASP (24 atoms): 253 s on 16 vCPUs (AMD EPYC).", "HSE06 single point in VASP, 2 runs (24 atoms): 583 to 642 s each on 32 vCPUs (AMD EPYC).", "dielectric-dependent hybrid single point in VASP (24 atoms): 507 s on 32 vCPUs (AMD EPYC)."]}